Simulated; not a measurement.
{"formula": "TaPt8Zn2", "space_group": "C2/m", "property": "optical response and colour of a metal", "method": {"name": "r²SCAN", "program": "dft", "known_error": "In our tests on 21 metals, its reflectance near 633 nm missed the measured one by 4 percentage points in the median, but by 19 to 28 in copper, TiN and AuAl₂, and in an earlier test by 38 in VN."}, "notes": ["The spectrum is that of independent particles, without local fields or spin–orbit coupling. The free electrons' damping isn't calculated, but taken as 0.1 eV. The transitions between bands are smeared by 0.1 eV, and their lifetimes, which would smooth peaks and dips, are left out.", "A reflectance is a flat surface's at normal incidence, and the colour is that of its mirror reflection in daylight. They and ε are means over polarisations. The film is free-standing and has that mean ε, and the sunlight is AM1.5G. The sphere is far smaller than the wavelength, and a value for a range is a mean over photon energy.", "The lowest plasmon is taken as the first energy at which ε₁ rises through zero with an ε₂ under 2, or under 5 if that zero is sharp."], "structure": {"cell": {"a": 14.049, "b": 3.976, "c": 6.243, "beta": 107.36}, "sites": [["Ta", "2a", 0, 0, 0], ["Pt", "4i", 0.0974, 0, 0.4523], ["Pt", "4i", 0.1822, 0, 0.9265], ["Pt", "4i", 0.3626, 0, 0.8146], ["Pt", "4i", 0.4539, 0, 0.2746], ["Zn", "4i", 0.278, 0, 0.3628]], "relaxed_in": "r²SCAN", "starting_structure": "a calculated one from the Alexandria database"}, "values": {"unscreened_plasma_energy_of_free_electrons_eV": 3.11, "least_unscreened_plasma_energy_over_polarisations_eV": 2.84, "polarisation_of_plasmon_and_onset": "in the direction in which the crystal conducts best", "lowest_plasmon_eV": null, "interband_onset_eV": null, "reflectance_percent": {"450 nm": 58, "550 nm": 58, "633 nm": 59, "650 nm": 59}, "permittivity_at_633_nm": {"ε1": 0.51, "ε2": 29}, "interband_ε2": {"0.5 eV": 88, "0.75 eV": 62, "1 eV": 46, "1.25 eV": 41, "1.5 eV": 32, "2 eV": 28, "3 eV": 20, "5 eV": 7.0}, "colour_CIELAB": {"L*": 81, "a*": 1, "b*": 0, "C*": 1}, "sunlight_absorbed_by_an_opaque_piece_percent": 38, "daylight_through_a_10_nm_film_percent": 16, "width_of_hyperbolic_range_eV": 0.0, "absorption_of_a_small_sphere_in_water_um2_per_um3": {"400 to 700 nm": 11, "700 to 1350 nm": 3.9}, "mean_interband_ε2_from_800_to_2500_nm": 51}, "ground_state": {"method": "r²SCAN", "program": "dft", "energy_above_hull_meV_per_atom": 89, "magnetic_order": "none"}, "notes_on_the_results": {"notes": ["The free electrons' plasma energy is 3.11 eV (3.4 at 18° from c, 3.1 along b and 2.8 at 35° from a). The plasmon is given for light polarised in the direction in which the crystal conducts best. That polarisation's ε₁ first rises through zero at 1.75 eV, but with an ε₂ of 28 that is too damped to count as a plasmon. That polarisation has no plasmon up to 24 eV.", "For light polarised in the direction in which the crystal conducts best, the ε₂ of the transitions between bands is already over 1 at 0.3 eV, the lowest energy that is looked at, so no onset is given.", "At 633 nm, by axis, ε is −1.0 + 30i along b, −0.91 + 27i at 13° from a and 3.4 + 29i at 30° from c. Depending on the polarisation, the reflectance runs from 58 to 60%, a contrast of 2 points.", "The absorption of a small sphere of it in water has no strong, clear peak between 0.5 and 5 eV, but rises to 75 μm² per μm³ by 5 eV. The sphere's plasmon needs ε₁ near −3.5 and a small ε₂.", "From 0.86 eV to 2.63 eV, ε₁ is negative for one polarisation and positive for another, and that is the widest of several such stretches. But to count as hyperbolic it has to be larger in size than ε₂ in both, and no such range is 0.05 eV wide. Within that stretch it comes nearest at 1.00 eV, where ε is −11 + 51i at 27° from a and 8.1 + 48i at 44° from c."]}, "run_times": {"this_property": ["r²SCAN single point with independent-particle optics (11 atoms, 392 k-points, 196-point k-mesh for the optics, 187 bands, k·p interpolation between the k-points): 55 s on 16 vCPUs (Intel Xeon)."]}}